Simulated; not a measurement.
{"formula": "Ti3Mn", "space_group": "P4/mmm", "property": "a calculation that gave no result", "of": {"calculation": "magnetocrystalline anisotropy", "settings": {"functional": "r2SCAN", "self-consistent": false}}, "method": {"name": "magnetocrystalline anisotropy, for the crystal as relaxed in r²SCAN", "program": "dft"}, "notes": ["The remaining notes are on the crystal's structure and ground state.", "r²SCAN can give a metal moments that are too large, or that the real one lacks, and can choose the wrong order."], "structure": {"cell": {"a": 3.004, "c": 6.772}, "sites": [["Ti", "1a", 0, 0, 0], ["Ti", "2h", 0.5, 0.5, 0.2907], ["Mn", "1b", 0, 0, 0.5]], "relaxed_in": "r²SCAN", "starting_structure": "a calculated one from the Alexandria database"}, "ground_state": {"method": "r²SCAN", "program": "dft", "energy_above_hull_meV_per_atom": 49, "magnetic_order": "antiferromagnetic"}, "notes_on_the_results": {"notes": ["The anisotropy is not settled, since the spins' response to spin–orbit coupling could not be solved.", "The remaining notes are on the crystal's structure and ground state.", "Another structure of this formula, one from Alexandria in space group Immm, lies 47 meV per atom below the crystal."]}, "run_times": {"this_calculation": ["r²SCAN single point with force-theorem magnetic anisotropy, stopped by an error (8 atoms, 432 k-points, spin-polarised): 35 s on 16 vCPUs (Intel Xeon)."]}}